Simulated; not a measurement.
{"formula": "C8H16N2O6S", "space_group": "C2/c", "property": "band gap", "method": {"name": "HSE06, without phonons or spin–orbit coupling, but for the values that name the coupling", "program": "dft", "known_error": "In our tests on crystals of molecules or rare-gas atoms, HSE06's gap was 2 to 4.6 eV narrower than our G₀W₀'s and 3.8 narrower than one measured band gap, though 0.3 above one edge of absorption."}, "notes": ["Coordinates of k are in the reciprocal axes of the conventional cell."], "structure": {"cell": {"a": 11.13, "b": 11.698, "c": 10.062, "beta": 121.01}, "sites": [["C", "8f", 0.0428, 0.0013, 0.3313], ["C", "8f", 0.0422, 0.4827, 0.9635], ["C", "8f", 0.0741, 0.11, 0.3929], ["C", "8f", 0.1518, 0.146, 0.5575], ["H", "8f", 0.0266, 0.4729, 0.6615], ["H", "8f", 0.0368, 0.3105, 0.0055], ["H", "8f", 0.0777, 0.0753, 0.9018], ["H", "8f", 0.122, 0.4535, 0.4856], ["H", "8f", 0.1676, 0.3477, 0.9753], ["H", "8f", 0.1797, 0.3795, 0.1485], ["H", "8f", 0.2114, 0.3072, 0.7654], ["H", "8f", 0.2357, 0.0748, 0.1459], ["O", "8f", 0.1331, 0.2478, 0.5858], ["O", "8f", 0.231, 0.0747, 0.6591], ["O", "8f", 0.2487, 0.3445, 0.8673], ["N", "8f", 0.1122, 0.3721, 0.0285], ["S", "4e", 0, 0.2119, 0.25]], "relaxed_in": "r²SCAN+rVV10", "starting_structure": "a measured one from the Crystallography Open Database"}, "values": {"band_gap_eV": 4.26, "gap_type": "direct", "valence_top_at": "zone-boundary point k = (0, 1, 0)", "conduction_bottom_at": "zone-boundary point k = (0, 1, 0)", "least_direct_gap_eV": 4.26, "band_gap_with_spin_orbit_eV": 4.26}, "ground_state": {"method": "r²SCAN+rVV10", "program": "dft", "energy_above_hull_meV_per_atom": 104, "band_gap_eV": 3.47, "magnetic_order": "none"}, "notes_on_the_results": {"notes": ["Spin–orbit coupling doesn't change the gap in r²SCAN on this structure, and so is taken not to change HSE06's."]}, "run_times": {"this_property": ["HSE06 single point with band energies (66 atoms, 12 k-points, bands at 3 k-points): 21 s on 16 vCPUs (AMD EPYC).", "r²SCAN single point, 2 runs (66 atoms): 8 s (16 k-points) and 11 s (75 k-points) on 16 vCPUs (Intel Xeon).", "r²SCAN single point with band energies, 2 runs (66 atoms, 16 k-points): 10 s (bands at 25 k-points) and 21 s (bands at 60 k-points) on 16 vCPUs (Intel Xeon).", "r²SCAN+SOC single point with band energies (66 atoms, 16 k-points, with a search for the band edges over many further k-points): 19 s on 16 vCPUs (Intel Xeon).", "Together these used 24 vCPU-minutes.", "Of these, the runs added for a study of the band edges with spin–orbit coupling (methods run: r²SCAN, r²SCAN+SOC) used 18 vCPU-minutes.", "A calculation may also rest on runs that weren't added for it."]}}